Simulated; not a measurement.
{"formula": "Nb3Mo2Ru", "space_group": "Cmmm", "property": "Bader charges", "method": {"name": "r²SCAN, with Bader's analysis of the density", "program": "our DFT code", "known_error": "In our tests on over 100 crystals, our DFT code's and VASP's mean charges of an element differed by 0.01 e in the median, and by about 0.3 e at most, in perchlorates, where our DFT code's match a calculation with all the electrons."}, "notes": ["Sites are numbered by element in the order of the structure's list, and are given only where an element's atoms differ by 0.05 e or more.", "A Bader charge is not an oxidation state: in a salt it's usually smaller, and in an alloy it also counts how the atoms share the space.", "Our own script averages the atoms' charges, and gives any maximum of the density on a bond between two like atoms of a non-metal or metalloid to those atoms.", "Electrons between the atoms, as in an electride, count as an atom's unless the density has a maximum there."], "structure": {"cell": {"a": 4.52, "b": 13.595, "c": 6.395}, "sites": [["Nb", "4k", 0, 0, 0.2501], ["Nb", "8n", 0, 0.3332, 0.2489], ["Mo", "2b", 0.5, 0, 0], ["Mo", "2c", 0.5, 0, 0.5], ["Mo", "4i", 0, 0.1676, 0], ["Ru", "4j", 0, 0.1679, 0.5]], "relaxed_in": "r²SCAN", "starting_structure": "a calculated one from the Alexandria database"}, "values": {"mean_charges_e": {"Nb": 0.8, "Mo": -0.56, "Ru": -1.28}, "charges_of_unlike_sites_e": {"Nb1": 0.76, "Nb2": 0.82, "Mo1": -0.6, "Mo2": -0.49, "Mo3": -0.57}, "mean_basin_volumes_Å3": {"Nb": 14.4, "Mo": 17.9, "Ru": 19.4}}, "ground_state": {"method": "r²SCAN", "program": "our DFT code", "energy_above_hull_meV_per_atom": 3, "magnetic_order": "none"}, "run_times": {"this_property": ["Our DFT code, r²SCAN single point with Bader charges (12 atoms, 432 k-points): 59 s on 4 vCPUs (AMD EPYC)."]}}